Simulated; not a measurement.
{"formula": "MoMn8Ru3", "space_group": "P3m1", "property": "Bader charges", "method": {"name": "r²SCAN, with Bader's analysis of the density", "program": "our DFT code", "known_error": "In our tests on over 100 crystals, our DFT code's and VASP's mean charges of an element differed by 0.01 e in the median, and by about 0.3 e at most, in perchlorates, where our DFT code's match a calculation with all the electrons."}, "notes": ["Sites are numbered by element in the order of the structure's list, and are given only where an element's atoms differ by 0.05 e or more.", "A range is over the atoms of one site, which the magnetic order or its distortion makes unlike.", "A Bader charge is not an oxidation state: in a salt it's usually smaller, and in an alloy it also counts how the atoms share the space.", "Our own script averages the atoms' charges, and gives any maximum of the density on a bond between two like atoms of a non-metal or metalloid to those atoms.", "Electrons between the atoms, as in an electride, count as an atom's unless the density has a maximum there.", "The remaining notes are on the crystal's structure and ground state.", "A non-collinear magnetic order, of which none was calculated, may be lower.", "r²SCAN can give a metal moments that are too large, or that the real one lacks, and can choose the wrong order."], "caution": "The crystal's structure or ground state is in some doubt; see the notes after the results.", "structure": {"cell": {"a": 4.793, "c": 7.778}, "sites": [["Mo", "1a", 0, 0, 0], ["Mn", "1b", "1/3", "2/3", 0.0697], ["Mn", "1b", "1/3", "2/3", 0.57], ["Mn", "3d", 0.1599, 0.8401, 0.3208], ["Mn", "3d", 0.5072, 0.4928, 0.8171], ["Ru", "1a", 0, 0, 0.6422], ["Ru", "1c", "2/3", "1/3", 0.1371], ["Ru", "1c", "2/3", "1/3", 0.4988]], "relaxed_in": "r²SCAN", "starting_structure": "a calculated one from the Alexandria database"}, "values": {"mean_charges_e": {"Mo": 0.36, "Mn": 0.16, "Ru": -0.55}, "charges_of_unlike_sites_e": {"Mn1": 0.09, "Mn2": 0.21, "Mn3": {"from": 0.17, "to": 0.24}, "Mn4": {"from": 0.12, "to": 0.19}, "Ru1": -0.55, "Ru2": -0.61, "Ru3": -0.5}, "mean_basin_volumes_Å3": {"Mo": 15.4, "Mn": 11.0, "Ru": 17.1}}, "ground_state": {"method": "r²SCAN", "program": "our DFT code", "energy_above_hull_meV_per_atom": 217, "magnetic_order": "antiferromagnetic"}, "notes_on_the_results": {"notes": ["The remaining notes are on the crystal's structure and ground state.", "In its magnetic order, a distortion strains the crystal by up to 0.8% and shifts atoms by up to 0.07 Å, which is averaged out in the structure that is given."]}, "run_times": {"this_property": ["Our DFT code, r²SCAN single point with Bader charges (24 atoms, 288 k-points, spin-polarised): 11 min on 16 vCPUs (Intel Xeon)."]}}